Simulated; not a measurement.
{"film": "amorphous In–Ga–Zn oxide (In:Ga:Zn = 2:1:1)", "defect": "an oxygen vacancy", "method": "Plane-wave PAW DFT in VASP 6.6.1, with the potentials In_d, Ga_d_GW, Zn, O and H, at 450 eV, in a periodic amorphous cell of about 72 metal atoms, made self-consistent at the one k-point (¼, ¼, ¼). Each run begins with a rough one in PBEsol, which in a charged cell gives a BRMIX warning, as it starts from neutral atoms. Every run is a single point at a structure that r²SCAN relaxed in our DFT code, in a cell that a learned potential had quenched. A defect's structure is a minimum from a search about one site. It needn't be the lowest there, nor its charge the stable one. The cell has one defect for about 100 O, and a uniform background cancels any charge. Its O are matched to the perfect film's by the least movement, which also names any vacant site, and a distance from the defect is from the nearest of that site and its H. r²SCAN and LAK are meta-GGAs, and HSE06 is a screened hybrid. A quadrupole coupling, as NMR sees it, is C_Q = eQV_zz/h, where V_zz is the largest principal value in size of the electric field gradient at the nucleus, with the atoms at rest and no spin. η is that tensor's asymmetry, from 0 to 1, and near 1 the sign of C_Q means little. Q is 2.85783 for ²H, −25.58 for ¹⁷O, 772 for ¹¹⁵In, 107 for ⁷¹Ga and 122 for ⁶⁷Zn, in mb (Pyykkö, Mol. Phys. 116, 1328, 2018), the last good to 8%. The cores are frozen, so their polarisation is left out. The atoms described are any H, any hydroxyl's O, the nearest metal to any H on metal and, where electrons are trapped, the nearby metal or pair of metals whose spheres gain most s electrons in r²SCAN. Beside an H, those must also match the metals that hold the electrons in our DFT code. If that leaves no O or no metal, the most changed one is added, which is that within 4 Å whose 1s level the defect moves most, up or down. In, Ga and Zn count as bonded to O within 2.65, 2.35 and 2.5 Å, and to H within 2.45, 2.2 and 2.25, and H to O within 1.3.", "film's_making": "The film is modelled by 8 cubic, periodic and stoichiometric cells of 171 atoms, with no surface and no hydrogen of their own. A learned potential cooled each from a melt, at 10 K/ps from 1,900 to 700 K, at no pressure. r²SCAN relaxed the cells to zero pressure, though a cube keeps a shear stress of about 1 GPa, and aged them: it put a vacancy (neutral, and +2) or a proton at each O, or a hydride beside each metal atom, relaxed, undid that and relaxed again, and kept any form that was over 0.04 eV lower with no O–O or metal–metal bond. A wider search can still find lower ones. A sputtered or ALD film isn't made so, and its structure may differ.", "known_errors": "Against PySCF's r²SCAN with all electrons in 11 small molecules, the gradients at In, Ga and Zn were on average 10 to 12% too small with the usual potentials, and 2 to 4% with semicore ones, which free the next s and p shells. With either they were about 4% too small at O, and 3% too large at H. In four cells of amorphous InGaZnO₄, semicore potentials raised In's by 10%, Ga's by 9% and Zn's by 4%. No value here is corrected for that. In five defects' cells with the usual potentials, a cutoff of 600 eV or four k-points moved an element's in r²SCAN by under 1% on average. No larger cell was tried, and no second code has repeated a film.", "lab_check": "Against seven measured couplings of Zn, Ga and O in crystalline oxides and hydroxides, r²SCAN's median miss was 20%, which misses our bar of 15%, LAK's 20% and HSE06's 18%. r²SCAN's were 20 to 26% too small at three Ga, 43% at the one Zn, and up to 17% too large at three O. With semicore potentials, which we tried afterwards, its median miss was 18%. We found none at In or H, or in a film.", "series": "Quadrupole couplings: oxygen vacancies in amorphous In–Ga–Zn oxide (In:Ga:Zn = 2:1:1)", "cell": {"name": "cell 8, site 152", "atoms_with_no_defect": "In36 Ga18 Zn18 O99", "side_Å": 12.94, "film's_density_g/cm³": 6.1}, "charge": "+2", "metals_about_the_vacant_site_in_the_perfect_film": "In3Zn", "atoms_within_4_Å_of_the_defect_or_described_below,_by_their_numbers_in_this_cell,_xyz_in_Å": "the vacant site: 0.00 0.00 0.00; In 8: -0.87 1.63 1.15; O 154: 0.61 -2.18 -0.28; O 107: 0.18 0.35 2.39; In 19: 1.93 -0.73 -1.26; In 33: 0.87 -1.52 1.70; O 159: 0.39 -0.49 -2.55; O 165: -2.42 -0.93 -0.45; O 153: 2.56 -0.34 0.82; O 97: 1.11 2.53 0.37; Zn 61: -1.28 -2.52 -0.73; O 157: -1.26 -2.01 2.27; Ga 48: -0.06 1.12 -3.27; O 104: -2.27 2.63 -0.08; O 123: -1.85 1.18 -2.76; In 34: 2.88 1.66 1.19; O 81: -2.72 0.95 2.07; Ga 50: -3.04 0.09 -1.88; O 125: 2.93 0.94 -1.95; In 12: -3.14 -1.17 1.69; O 75: 0.40 2.74 -2.60; Zn 56: -1.53 3.04 -1.97", "about_this_form": ["The film doesn't go back once this defect is undone, so its changes include a lasting rearrangement."], "nuclei": [{"nucleus": "¹⁷O of atom 154", "is": "the most changed O within 4 Å", "neighbours_(and_how_many_O_each_metal_has)": "Zn at 1.98 Å (4 O), In at 2.11 Å (6 O), In at 2.18 Å (6 O), In at 2.19 Å (5 O)", "from_the_defect_Å": 2.28, "in_the_perfect_film": "Zn at 1.98 Å (5 O), In at 2.07 Å (6 O), In at 2.15 Å (7 O), In at 2.28 Å (6 O)", "moved_from_there_Å": 0.27, "in_the_perfect_film_in_r²SCAN": {"C_Q_MHz": 1.72, "η": 0.56}, "C_Q_MHz": {"r²SCAN": 1.38, "LAK": 1.29, "HSE06": 1.43}, "η": {"r²SCAN": 0.88, "LAK": 0.98, "HSE06": 0.9}}, {"nucleus": "¹¹⁵In of atom 8", "is": "the most changed metal within 4 Å", "neighbours": "O at 2.07, 2.11, 2.11, 2.18 and 2.31 Å; nearest metal In at 3.27 Å", "from_the_defect_Å": 2.18, "in_the_perfect_film": "O at 2.04, 2.14, 2.19, 2.20, 2.22 and 2.53 Å; nearest metal In at 3.30 Å", "moved_from_there_Å": 0.17, "in_the_perfect_film_in_r²SCAN": {"C_Q_MHz": -261, "η": 0.72}, "C_Q_MHz": {"r²SCAN": -271, "LAK": -268, "HSE06": -290}, "η": {"r²SCAN": 0.75, "LAK": 0.73, "HSE06": 0.75}}], "other_atoms_within_4_Å": {"columns": "the atom (and its neighbours), its distance from the defect in Å, C_Q in MHz in the perfect film in r²SCAN, the same here in r²SCAN, LAK and HSE06, and η here in r²SCAN", "rows": ["O 107 (In3, was In3Zn) 2.42 2.88 5.96 5.63 6.19 0.32", "In 19 (5 O, was 6 O) 2.42 106 276 273 291 0.34", "In 33 (6 O, was 7 O) 2.44 -166 -177 -175 -186 0.67", "O 159 (InGaZn, was InGaZn2) 2.63 3.43 5.21 4.86 5.37 0.06", "O 165 (InGaZn) 2.63 5.11 4.62 4.22 4.88 0.89", "O 153 (In3Ga) 2.71 1.91 2.03 1.94 2.09 0.36", "O 97 (In4) 2.78 -3.17 -3.02 -2.86 -3.18 0.71", "Zn 61 (4 O, was 5 O) 2.92 29.7 12.5 12.7 12.6 0.84", "O 157 (In2Zn2) 3.28 2.34 1.90 1.74 2.05 0.91", "Ga 48 (4 O) 3.46 20.0 18.4 18.4 18.9 0.54", "O 104 (In3Zn) 3.47 1.94 -2.19 -2.21 -2.22 0.95", "O 123 (Ga2Zn) 3.53 -5.10 -5.03 -4.77 -5.23 0.78", "In 34 (5 O) 3.53 185 163 160 170 0.29", "O 81 (In4) 3.55 -2.37 -1.99 -1.91 -2.06 0.58", "Ga 50 (4 O) 3.57 16.3 18.8 19.0 19.7 0.14", "O 125 (In2Ga) 3.64 3.60 3.69 3.38 3.87 0.50", "In 12 (6 O) 3.75 102 83 83 86 0.45", "O 75 (InGaZn) 3.79 4.49 4.44 4.01 4.64 0.61", "Zn 56 (5 O) 3.93 19.2 -16.6 -16.9 -17.2 0.88"]}, "run_times": ["r²SCAN ground state, with core levels and field gradients, in VASP, 2 runs (170 to 171 atoms): 706 to 1,074 s each on 16 vCPUs (AMD EPYC, Intel Xeon).", "LAK ground state, with core levels and field gradients, in VASP (170 atoms): 1,033 s on 16 vCPUs (AMD EPYC).", "HSE06 ground state, with core levels and field gradients, in VASP (170 atoms): 3,344 s on 16 vCPUs (Intel Xeon)."]}